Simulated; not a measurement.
{"formula": "Mn3Pd4Ga", "space_group": "I4/mmm", "property": "plasma frequency and Fermi velocity", "method": {"name": "r²SCAN", "program": "The DFT code and BoltzTraP2 26.3.1", "known_error": "In our tests on 28 metals, its plasma frequencies missed the measured ones by 13% in the median and were mostly too high, most of all in the magnets Fe and FeSn, at 1.7 and 2.6 times the measured."}, "notes": ["BoltzTraP2 interpolated the bands from 161 irreducible k-points. The sums over the Fermi surface are at 300 K, without spin–orbit coupling. The plasma frequency is Drude's, unscreened. All electrons are taken to have one mean free path λ, which isn't calculated. Correlations that make electrons heavier are left out.", "These are the figures of the magnetic order that is given, and can change much with that order.", "The remaining notes are on the crystal's structure and ground state.", "r²SCAN can give a metal moments that are too large, or that the real one lacks, and can choose the wrong order.", "r²SCAN's large moments on Mn made several metals' volumes over 5% too large in our tests."], "caution": "The crystal's structure or ground state is in some doubt; see the notes after the results.", "structure": {"cell": {"a": 4.037, "c": 14.44}, "sites": [["Mn", "2a", 0, 0, 0], ["Mn", "4e", 0, 0, 0.2504], ["Pd", "8g", 0, 0.5, 0.1222], ["Ga", "2b", 0, 0, 0.5]], "relaxed_in": "r²SCAN", "starting_structure": "a calculated one from the Alexandria database"}, "values": {"plasma_frequency_eV": 3.88, "rms_fermi_velocity_1e5_m_per_s": 5.29, "resistivity_times_mean_free_path_1e-16_ohm_m2": 18.6, "lowest_plasma_frequency_eV": 3.6, "highest_plasma_frequency_eV": 4.02, "resistivity_times_mean_free_path_along_best_axis_1e-16_ohm_m2": 18.4, "resistivity_times_mean_free_path_along_worst_axis_1e-16_ohm_m2": 19.0, "spin_polarisation_of_current_percent": 25}, "ground_state": {"method": "r²SCAN", "program": "dft", "energy_above_hull_meV_per_atom": 17, "magnetic_order": "ferrimagnetic", "kind_of_order_is_decided_in_this_method": false}, "notes_on_the_results": {"notes": ["The plasma frequency is 4.02 eV in the ab plane and 3.60 along c, with a root mean square of 3.88.", "The resistivity times λ is 18.4 × 10⁻¹⁶ Ω m² in the ab plane and 19.0 along c, with a harmonic mean of 18.6.", "The mean plasma frequency is 3.07 eV for the majority spin and 2.37 eV for the minority spin, which add in squares. In these sums the two spins have 0.20 and 0.10 states per eV and atom, with root-mean-square velocities of 5.15 and 5.56 × 10⁵ m/s. With one relaxation time, the current's spin polarisation is 25%, in favour of the majority spin.", "The remaining notes are on the crystal's structure and ground state.", "The magnetic order is undecided, since most of the net moment is that of Mn spins, alone or in chains or layers, on which the other spins' couplings largely cancel, and no order was obtained that differs only in that these alternate.", "In its magnetic order, a distortion shifts atoms by up to 0.02 Å, which is averaged out in the structure that is given."]}, "run_times": {"this_property": ["r²SCAN single point with band energies, 3 runs (8 atoms, 784 k-points, spin-polarised): from 17 s (bands at 87 k-points) to 37 s (bands at 320 k-points) on 16 vCPUs (AMD EPYC), summing to 76 s.", "BoltzTraP2, band interpolation and Boltzmann transport, 2 runs (8 atoms, 8 bands): 7 s (87 irreducible k-points) and 8 s (161 irreducible k-points) on 4 vCPUs (Intel Xeon).", "Together these used 21 vCPU-minutes."]}}